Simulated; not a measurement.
{"formula": "Cr6NiRh5", "space_group": "Immm", "property": "electric field gradients and quadrupole couplings", "method": {"name": "r²SCAN", "program": "our DFT code", "known_error": "In our tests on 74 crystals, none a known magnet or with a U, 83 quadrupole couplings lay typically 10% from the measured ones, but small ones can be far off, and in four salts with nearly degenerate d orbitals Fe's Mössbauer splittings were mostly 1.6 to 3 times too large."}, "notes": ["The gradients are for atoms at rest. Vzz is the tensor's principal value of largest size. A coupling is the size of eQVzz/h, for the isotope's tabulated quadrupole moment Q (Stone, IAEA, INDC(NDS)-0833, 2021). A site's number counts its element's sites in the structure's order.", "The gradient at Ni is less sure than the known error says. In our repeats of gradients over 0.3 × 10²¹ V/m² that passed our other checks, our DFT code's and VASP's sizes differed by over a quarter at 17 of 48 sites of Ni and 12 of 44 of Ir, against 4% of all others.", "The gradients are those of the magnetic state, whose order, uneven filling of the orbitals or slight distortion can give a site a gradient or an asymmetry that the structure's symmetry forbids. Where it makes a site's atoms differ, the largest is given. An NQR line leaves out the hyperfine field of that order, which would split it.", "The remaining notes are on the crystal's structure and ground state.", "r²SCAN puts the magnetic metals Cr, Fe and Co too low in energy beside many of their compounds, so one that has been made can seem unstable, most of all where that element is among its competing phases.", "r²SCAN can give a metal moments that are too large, or that the real one lacks, and can choose the wrong order.", "r²SCAN's large moments on Cr made several metals' volumes over 5% too large in our tests."], "caution": "Some of these results are doubtful; see the notes after them.", "structure": {"cell": {"a": 3.789, "b": 7.392, "c": 11.394}, "sites": [["Cr", "4g", 0, 0.2472, 0], ["Cr", "8l", 0, 0.2515, 0.3354], ["Ni", "2b", 0, 0.5, 0.5], ["Rh", "2c", 0.5, 0.5, 0], ["Rh", "4i", 0, 0, 0.1616], ["Rh", "4j", 0.5, 0, 0.3313]], "relaxed_in": "r²SCAN", "starting_structure": "a calculated one from the Alexandria database"}, "values": {"sites": {"Cr1": {"Vzz_1e21_V_per_m2": -1.07, "asymmetry": 0.32, "Vzz_axis": "along b", "isotope": "53Cr", "quadrupole_coupling_size_MHz": 3.87, "highest_NQR_line_MHz": 1.97}, "Cr2": {"Vzz_1e21_V_per_m2": -0.88, "asymmetry": 0.28, "Vzz_axis": "at 58° to its shortest bond (to Ni)", "isotope": "53Cr", "quadrupole_coupling_size_MHz": 3.2, "highest_NQR_line_MHz": 1.62}, "Ni": {"Vzz_1e21_V_per_m2": 0.85, "asymmetry": 0.8, "isotope": "61Ni", "quadrupole_coupling_size_MHz": 3.35, "highest_NQR_line_MHz": 1.84}, "Rh1": {"Vzz_1e21_V_per_m2": 1.34, "asymmetry": 0.12}, "Rh2": {"Vzz_1e21_V_per_m2": 1.98, "asymmetry": 0.01}, "Rh3": {"Vzz_1e21_V_per_m2": 2.84, "asymmetry": 0.36}}}, "ground_state": {"method": "r²SCAN", "program": "our DFT code", "energy_above_hull_meV_per_atom": 14, "magnetic_order": "antiferromagnetic"}, "notes_on_the_results": {"notes": ["By Löwdin's projections, Cr1's d orbitals hold 4.99 electrons, and dxy + dx²−y² − (dxz + dyz)/2 − dz² is +0.05, with z along the axis of Vzz; Cr2's d orbitals hold 4.97 electrons, and dxy + dx²−y² − (dxz + dyz)/2 − dz² is +0.04, with z along the axis of Vzz. These counts move charge from anions to cations, so they compare only between sites with like neighbours, and to about 0.03 electron. A positive imbalance makes Vzz more positive, but uneven p orbitals, which aren't counted, often outweigh it.", "At Ni, Rh1, Rh2 and Rh3, a coarser mesh of k-points may change the gradient by up to a quarter, or by 0.04 × 10²¹ V/m² where it is small."]}, "run_times": {"this_property": ["Our DFT code, r²SCAN single point with electric field gradients, 2 runs (24 atoms, spin-polarised): 1.8 min (270 k-points) and 3.8 min (576 k-points) on 16 vCPUs (Intel Xeon).", "Our DFT code, r²SCAN single point (24 atoms, 270 k-points, spin-polarised): 2.0 min on 16 vCPUs (Intel Xeon).", "Together these used 2.0 vCPU-hours."]}}